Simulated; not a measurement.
{"formula": "BiSbO3", "space_group": "R-3", "property": "band gap", "method": {"name": "HSE06, without phonons or spin–orbit coupling, but for the values that name the coupling", "program": "dft", "known_error": "In our tests on 56 compounds of Tl, Pb or Bi, HSE06 without spin–orbit coupling missed the measured gap by 0.5 eV on average, and was usually too wide."}, "notes": ["The change that spin–orbit coupling makes to the gap is from HSE06 made self-consistent with it.", "In our tests on 16 gaps under 4 eV, HSE06 with the coupling was 0.2 eV narrower than measured on average, and it can be 1 eV narrower in an ionic crystal.", "Coordinates of k are in the reciprocal axes of the conventional cell."], "caution": "The crystal's structure or ground state is in some doubt; see the notes after the results.", "structure": {"cell": {"a": 6.346, "c": 13.432}, "sites": [["Bi", "6c", 0, 0, 0.1302], ["Sb", "6c", 0, 0, 0.3578], ["O", "18f", 0.0214, 0.2517, 0.7442]], "relaxed_in": "r²SCAN+rVV10", "starting_structure": "a calculated one from the Materials Project"}, "values": {"band_gap_eV": 3.1, "gap_type": "indirect", "valence_top_at": "Γ", "conduction_bottom_at": "zone-boundary point k = (0, 0, 1.5)", "least_direct_gap_eV": 3.55, "least_direct_gap_at": "zone-boundary point k = (0, 0.5, 1)", "band_gap_with_spin_orbit_eV": 2.82, "least_direct_gap_with_spin_orbit_eV": 3.31}, "ground_state": {"method": "r²SCAN+rVV10", "program": "dft", "energy_above_hull_meV_per_atom": 137, "band_gap_eV": 2.47, "band_gap_with_spin_orbit_eV": 2.17, "magnetic_order": "none"}, "notes_on_the_results": {"notes": ["The remaining notes are on the crystal's structure and ground state.", "Another structure of this formula, one built by analogy with a form of SbAsO₃, in space group Pnnm, lies 47 meV per atom below the crystal."]}, "run_times": {"this_property": ["HSE06 single point with band energies, 2 runs (10 atoms): 13 s (3×3×3 k-mesh, bands at 2 k-points) and 29 s (4×4×4 k-mesh, bands at 3 k-points) on 16 vCPUs (Intel Xeon).", "HSE06+SOC single point with band energies (10 atoms, 3×3×3 k-mesh, bands at 2 k-points): 80 s on 16 vCPUs (Intel Xeon).", "Together these used 33 vCPU-minutes."]}}